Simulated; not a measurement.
{"formula": "C6H4O2NCl", "space_group": "P-1", "property": "band gap", "method": {"name": "HSE06, without phonons or spin–orbit coupling, but for the values that name the coupling", "program": "dft", "known_error": "In our tests on crystals of molecules or rare-gas atoms, HSE06's gap was 2 to 4.6 eV narrower than our G₀W₀'s and 3.8 narrower than one measured band gap, though 0.3 above one edge of absorption."}, "notes": ["Coordinates of k are in the reciprocal axes of the conventional cell."], "values": {"band_gap_eV": 4.45, "gap_type": "indirect", "valence_top_at": "zone-boundary point k = (0, 0.5, 0)", "conduction_bottom_at": "zone-boundary point k = (0.5, −0.5, 0)", "least_direct_gap_eV": 4.52, "least_direct_gap_at": "zone-boundary point k = (0, 0.5, 0)", "band_gap_with_spin_orbit_eV": 4.45}, "structure": {"cell": {"a": 3.675, "b": 5.708, "c": 14.505, "alpha": 88.98, "beta": 91.83, "gamma": 102.46}, "sites": [["C", "2i", 0.0531, 0.3194, 0.3955], ["C", "2i", 0.0787, 0.1802, 0.3122], ["C", "2i", 0.104, 0.918, 0.1612], ["C", "2i", 0.0988, 0.0608, 0.694], ["C", "2i", 0.2783, 0.2904, 0.2371], ["C", "2i", 0.2905, 0.1574, 0.1589], ["H", "2i", 0.1946, 0.6842, 0.4903], ["H", "2i", 0.259, 0.1532, 0.6377], ["H", "2i", 0.4242, 0.4768, 0.24], ["H", "2i", 0.44, 0.2343, 0.0988], ["O", "2i", 0.1823, 0.7931, 0.5441], ["O", "2i", 0.2385, 0.5255, 0.4057], ["N", "2i", 0.0852, 0.1912, 0.7687], ["Cl", "2i", 0.1189, 0.7414, 0.0654]], "relaxed_in": "r²SCAN+rVV10", "starting_structure": "a measured one from the Crystallography Open Database"}, "ground_state": {"method": "r²SCAN+rVV10", "program": "dft", "energy_above_hull_meV_per_atom": 268, "band_gap_eV": 3.64, "magnetic_order": "none"}, "notes_on_the_results": {"notes": ["Spin–orbit coupling doesn't change the gap in r²SCAN on this structure, and so is taken not to change HSE06's."]}, "run_times": {"this_property": ["HSE06 single point with band energies (28 atoms, 18 k-points, bands at 6 k-points): 16 s on 16 vCPUs (AMD EPYC).", "r²SCAN single point (28 atoms, 30 k-points): 13 s on 4 vCPUs (AMD EPYC).", "r²SCAN single point (28 atoms, 144 k-points): 11 s on 16 vCPUs (AMD EPYC).", "r²SCAN single point with band energies, 2 runs (28 atoms, 30 k-points): 6 s (bands at 14 k-points) and 13 s (bands at 101 k-points) on 16 vCPUs (AMD EPYC).", "r²SCAN+SOC single point with band energies (28 atoms, 30 k-points, with a search for the band edges over many further k-points): 19 s on 16 vCPUs (AMD EPYC).", "Together these used 18 vCPU-minutes.", "Of these, the runs added for a study of the band edges with spin–orbit coupling (methods run: r²SCAN, r²SCAN+SOC) used 14 vCPU-minutes.", "A calculation may also rest on runs that weren't added for it."]}}